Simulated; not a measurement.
{"formula": "SmMoO4F", "space_group": "P2_1/c", "property": "effective masses", "method": {"name": "r²SCAN without spin–orbit coupling or phonons, as the bare bands' conductivity masses, averaged over each edge's carriers at 300 K", "program": "Our DFT code and BoltzTraP2 26.3.1"}, "notes": ["A carrier's mass is the harmonic mean over directions.", "The distance to the next band is the least at one k-point, among the states within 0.1 eV of the edge.", "Real 4f levels, which are left out, can lie within the gap, and then take the place of a band edge.", "Coordinates of k are in the reciprocal axes of the conventional cell.", "The remaining notes are on the crystal's structure and ground state.", "Sm is calculated as trivalent, with its 4f electrons held in the core, so their moment and levels are left out. Its PAW file is pslibrary's, regenerated with an added f projector that was set by agreement with VASP.", "Sm's empty 4f level may really lie below the conduction band, and narrow the gap.", "The gap in r²SCAN is usually too narrow, unless a real 4f level lies inside it."], "caution": "Some of these results are doubtful; see the notes after them.", "structure": {"cell": {"a": 5.283, "b": 12.489, "c": 6.785, "beta": 112.85}, "sites": [["Sm", "4e", 0.1384, 0.0529, 0.2994], ["Mo", "4e", 0.4219, 0.1425, 0.8699], ["O", "4e", 0.1955, 0.0666, 0.9597], ["O", "4e", 0.2686, 0.653, 0.4127], ["O", "4e", 0.3081, 0.227, 0.2923], ["O", "4e", 0.4918, 0.0693, 0.6666], ["F", "4e", 0.0487, 0.5988, 0.9622]], "relaxed_in": "r²SCAN", "starting_structure": "a calculated one from the Materials Project"}, "values": {"electron_mass_mₑ": 3.4, "electron_masses_by_direction_mₑ": {"at 5° from the normal to the bc plane": 2.3, "at 5° from c": 2.5, "along b": 33}, "electron_density_of_states_mass_mₑ": 5.8, "effective_density_of_conduction_states_at_300_K_per_cm3": 3.5e+20, "conduction_bottom_at": "zone-boundary point k = (0, 0.5, 0.5)", "distance_to_the_next_conduction_band_eV": 0.0, "hole_mass_mₑ": 4.3, "hole_masses_by_direction_mₑ": {"at 21° from [101]": 2.7, "along b": 3.4, "at 6° from [10−1]": 30}, "hole_density_of_states_mass_mₑ": 5.3, "effective_density_of_valence_states_at_300_K_per_cm3": 3.1e+20, "valence_top_at": "zone-boundary point k = (0.5, 0, 0)", "distance_to_the_next_valence_band_eV": 0.0}, "ground_state": {"method": "r²SCAN", "program": "our DFT code", "energy_above_hull_meV_per_atom": 1, "magnetic_order_without_4f_moments": "none"}, "notes_on_the_results": {"notes": ["Two bands meet at the conduction bottom."], "on_the_method": {"known_error": "We have no test on bands as narrow as its electrons' and holes', whose masses depend strongly on the functional, and whose real carriers often hop as small polarons."}}, "run_times": {"this_property": ["Our DFT code, r²SCAN single point with band energies, 6 runs (28 atoms, 24 k-points): from 7 s (bands at 12 k-points) to 36 s (bands at 320 k-points) on 16 vCPUs (AMD EPYC), summing to 2.4 min.", "BoltzTraP2, band interpolation and Boltzmann transport (28 atoms, 16 bands, 486 irreducible k-points): 25 s on 4 vCPUs (AMD EPYC).", "Together these used 39 vCPU-minutes."]}}